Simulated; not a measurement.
{"formula": "RbTiO(PO4)", "space_group": "Pna2_1", "property": "point defect", "of": {"defect": "N on O's site", "site": ["O", "4a", 0.1141, 0.8136, 0.5301]}, "method": {"name": "r²SCAN supercell at one k-point, searched from several starting structures in PBEsol, corrected for its size, and set against HSE06's band edges", "program": "VASP 6.6.1, with our DFT code for the band edges and the permittivity, and pydefect 0.10.1 for the correction", "known_error": "Twenty-four acceptors' levels were 0.26 eV from measured ones on average, and mostly too deep; formation energies were 0.5 eV off for Schottky and Frenkel pairs, nearly all in halides, and a like calculation of neutral oxygen vacancies was 0.8 eV off."}, "notes": ["The remaining notes are on the crystal's structure and ground state.", "In a wide-gap oxide of Ti, V, Nb, Ta, Mo or W, the gap in r²SCAN is typically 0 to 15% below the measured edge of absorption, by our tests."], "caution": "Some of these results are doubtful; see the notes after them.", "structure": {"cell": {"a": 12.981, "b": 6.525, "c": 10.551}, "sites": [["Rb", "4a", 0.1064, 0.1912, 0], ["Rb", "4a", 0.1165, 0.7828, 0.2487], ["Ti", "4a", 0.1287, 0.4986, 0.5675], ["Ti", "4a", 0.2466, 0.7622, 0.817], ["P", "4a", 0.0004, 0.3351, 0.3123], ["P", "4a", 0.1799, 0.0029, 0.5602], ["O", "4a", 0.0138, 0.4804, 0.4244], ["O", "4a", 0.0139, 0.5388, 0.6894], ["O", "4a", 0.095, 0.8035, 0.8337], ["O", "4a", 0.0978, 0.203, 0.292], ["O", "4a", 0.1133, 0.1922, 0.5887], ["O", "4a", 0.1141, 0.8136, 0.5301], ["O", "4a", 0.2208, 0.4589, 0.4306], ["O", "4a", 0.2227, 0.5511, 0.6837], ["O", "4a", 0.249, 0.4596, 0.1742], ["O", "4a", 0.2488, 0.5438, 0.9449]], "relaxed_in": "r²SCAN", "starting_structure": "a measured one from the Crystallography Open Database"}, "values": {"host_band_gap_eV": 4.79, "stable_charges": null, "transition_levels": [{"charges": "+3/+2", "above_valence_band_eV": 0.59, "below_conduction_band_eV": 4.2}, {"charges": "+2/+1", "above_valence_band_eV": null, "below_conduction_band_eV": null}, {"charges": "+1/0", "above_valence_band_eV": null, "below_conduction_band_eV": null}, {"charges": "0/-1", "above_valence_band_eV": 2.36, "below_conduction_band_eV": 2.43}], "formation_energy_with_fermi_level_at_valence_band_top_eV": {"+3": -2.44, "+2": -1.85, "+1": null, "0": 2.29, "-1": 4.64}, "formation_energy_with_fermi_level_in_mid_gap_eV": 2.25, "growth_for_these_energies": {"favours_the_defect": "most", "chemical_potentials_from_elements_at_0_K_eV": {"N": -1.03, "O": -3.68}, "in_equilibrium_with": ["N₂ gas at 1000 K and 1 bar", "solid TiN from the Materials Project", "solid Rb₃P₇ (structure by analogy)", "solid Rb₃PO₄ from the Materials Project"]}, "unpaired_electrons": {"+3": 0, "+2": 1, "+1": 0, "0": 1, "-1": 0}, "capture_of_a_carrier": {"charge_before": 0, "captures": "electron", "zero_phonon_line_eV": 2.43, "relaxation_energy_eV": 1.37, "mean_phonon_energy_meV": 75, "huang_rhys_factor": 18.4, "classical_barrier_to_nonradiative_capture_eV": 0.2, "emission_peak_if_radiative_eV": 1.06, "emission_width_at_300_K_eV": 0.8}}, "ground_state": {"method": "r²SCAN", "program": "our DFT code", "energy_above_hull_meV_per_atom": 0, "magnetic_order": "none"}, "notes_on_the_results": {"notes": ["Charges from +3 to −1 were calculated, in a supercell of 128 atoms whose images lie 12.4 Å apart. There, at one mean-value k-point, away from Γ, VASP relaxed 18 defect structures with PBEsol, and then, with r²SCAN, the best at each charge that the defect held. A relaxation stops, often at its first step in the second functional, once it is predicted to gain under 4 meV more in the first or 8 meV in the second, and that gain is counted. One that runs out of steps may have up to 50 meV left. The size correction (after Kumagai and Oba) uses a static permittivity of 13 to 28 by axis. Of three sites it is on the one that is lowest at a charge of −1, by 0.02 and 0.29 eV in PBEsol. Its other charges were started only there, and on another site its levels may differ. Of the ten sites that O has, only three were calculated.", "Aligned by the mean electrostatic potential, HSE06's valence-band top lies 0.77 eV below r²SCAN's, and its conduction-band bottom 0.50 eV above r²SCAN's, whose gap is 3.52 eV with the supercell's settings. Unless it is said below, a deep level stays put while those edges move, so its depth changes by that edge's shift.", "At a charge of −1, it has 1 P at 1.57 Å and 1 Ti at 1.87 Å, where O had 1 P at 1.54 Å and 1 Ti at 2.10 Å. At a charge of 0, with one unpaired electron and 71% of the atoms' spin on one N, it has 1 P at 1.63 Å and 1 Ti at 2.09 Å, where O had 1 P at 1.54 Å and 1 Ti at 2.10 Å. At a charge of +2, with one unpaired electron and 84% of the atoms' spin on one N and one O, it has 1 O at 1.35 Å and 1 Ti at 2.17 Å, where O had 1 P at 1.54 Å and 1 Ti at 2.10 Å (of which 1 P is now 1.74 Å away), and lies 0.6 Å off the site, and one O atom has moved 0.9 Å towards the defect's site. At a charge of +3, it has 1 O at 1.26 Å and 1 Ti at 2.29 Å, where O had 1 P at 1.54 Å and 1 Ti at 2.10 Å (of which 1 P is now 1.79 Å away), and lies 0.7 Å off the site, and one O atom has moved 0.9 Å towards the defect's site.", "At a charge of 0 the defect can capture an electron from the conduction-band bottom, which frees 2.43 eV. The atoms then move, by 2.3 amu^½ Å in mass-weighted distance, and give 1.37 eV to phonons, so the emission peaks at 1.06 eV. Of that relaxation, 0.37 eV is the correction for the cell's size, mostly for the ions' polarisation beyond it. The motion and its forces are only those within the cell. By the forces that set off that motion, the phonons' mean energy is 75 meV, and so the Huang–Rhys factor is 18. That makes the band 0.76 eV wide at half its height in the cold, and 0.80 eV at 300 K. The two states' parabolas cross 0.20 eV up, which is the classical barrier to capture without light. Any error in HSE06's gap passes into these energies. Stiff modes rule the phonons' mean energy, so the Huang–Rhys factor is a lower bound. The electron is taken from its band's edge, though by this method it first traps itself in this crystal, by 0.80 eV, which would lower the zero-phonon line by as much. In our tests in GaN, this method's emission peaks were 0.15 to 0.9 eV too low.", "The closed shell at a charge of +1 came out unstable beside a stable open one, from whose structure it wasn't started. So a lower form or spin of it may have been missed, and its energy and levels aren't settled.", "These numbers aren't settled, and are only for information. The charges that came out stable are +3, +2, 0 and −1. With the Fermi level at the valence-band top, the formation energy came out at 1.18 eV at a charge of +1. Counted from the valence-band top, the runs put the level (+2/0) at 2.07 eV.", "N₂ and O₂ are taken as no richer than at 1000 K and 1 bar, and all else is at 0 K. With the Fermi level less than 0.92 eV above the valence-band top, or less than 0.14 eV below the conduction-band bottom, its energy is below zero, so it would form until it had pushed the Fermi level back.", "The level (+3/+2) lies inside r²SCAN's own valence band, and would leave the gap if it moved with that edge to HSE06's. By this method, the last hole at a charge of +3 is bound hardly more deeply, if at all, than one that traps itself in the perfect crystal, which gains 0.91 eV with its self-interaction avoided. So it may belong or pass to the host, and that charge may not be stable. Its structure at a charge of +1 isn't described here, and may differ by bonds that are broken or made. Only the nearest neighbours are listed, so longer bonds may be left out. In such a compound of Ti, HSE06's gap may be too wide as well as too narrow, and the levels' depths err with it. The edges' error also passes into the formation energies of charged states, and of those with a shallow or localised carrier."]}, "run_times": {"this_property": ["Our DFT code, r²SCAN single point (64 atoms, 12 k-points): 22 s on 4 vCPUs (AMD EPYC).", "Our DFT code, HSE06 single point (64 atoms, 8 k-points): 4.4 min on 32 vCPUs (Intel Xeon).", "Our DFT code, r²SCAN single point with band energies (64 atoms, 45 k-points, bands at 4 k-points): 23 s on 16 vCPUs (AMD EPYC).", "Our DFT code, r²SCAN DFPT Γ-point phonons, permittivity and Born charges with their ground state (64 atoms, 12 k-points, further k-points of its own for the field's response): 13 min on 16 vCPUs (Intel Xeon).", "pydefect, finite-size charge corrections, 21 runs: 2 s each on 4 vCPUs, summing to 42 s.", "Its runs, timed or not, include those on the perfect crystal, and any on an element, but not those behind its hull of competing phases."]}}